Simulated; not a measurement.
{"formula": "HfN", "space_group": "Fm-3m", "property": "core-level shift in X-ray photoemission", "of": {"line": "N 1s", "reference": "TiN, in space group 225"}, "method": {"name": "r²SCAN without spin–orbit coupling, with a core electron lifted to the Fermi level on one atom in a supercell of 32 atoms, and the valence electrons relaxed (ΔSCF). Our own script subtracts the reference crystal's result", "program": "VASP 6.6.1", "known_error": "In our tests on 43 lines of metals it missed the measured shifts by 0.3 eV on average, and Pd's and Pt's in intermetallics were about 0.6 too high."}, "notes": ["A positive shift is a higher binding energy than the reference's. The initial-state part is from the level's depth in the ground state, and the screening part is positive where the hole is screened less well than in the reference. Satellites, vibrations and surfaces are left out.", "The level's depth is from the crystal's own cell, and the screening part from two runs of the supercell with the same settings, with the hole and without. There the hole's atom is a species of its own, and the others may have softer PAW files.", "The reference was calculated at its measured structure.", "The remaining notes are on the crystal's structure and ground state.", "A real form can lie above another if it is made at high pressure or temperature. DFT can also misrank two forms, as r²SCAN puts rutile above anatase, and hcp Co above bcc."], "caution": "The crystal's structure or ground state is in some doubt; see the notes after the results.", "structure": {"cell": {"a": 4.525}, "sites": [["Hf", "4a", 0, 0, 0], ["N", "4b", 0.5, 0.5, 0.5]], "relaxed_in": "r²SCAN", "starting_structure": "a measured one from the Crystallography Open Database"}, "values": {"binding_energy_from_the_fermi_level_eV": 397.84, "binding_energy_shift_eV": 0.67, "initial_state_part_eV": 0.57, "screening_part_eV": 0.1, "counted_from": "the Fermi level", "reference_counted_from": "the Fermi level"}, "ground_state": {"method": "r²SCAN", "program": "our DFT code", "energy_above_hull_meV_per_atom": 39, "magnetic_order": "none"}, "notes_on_the_results": {"notes": ["The remaining notes are on the crystal's structure and ground state.", "The crystal lies 39 meV per atom above another structure of this formula, one from OQMD in space group P6_3/mmc."]}, "run_times": {"this_property": ["VASP, r²SCAN ground state with its core levels, 2 runs (2 atoms): 15 s (21×21×21 k-mesh) and 46 s (22×22×22 k-mesh) on 16 vCPUs (AMD EPYC).", "VASP, r²SCAN ΔSCF core-level binding energy from a ground state and a core-hole run, 2 runs (4×4×4 k-mesh): 87 s (32 atoms) and 6.1 min (54 atoms) on 16 vCPUs (AMD EPYC).", "Together these used 2.3 vCPU-hours.", "Its runs, timed or not, include those on its reference."]}}